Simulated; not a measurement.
{"material": "bilayer Pt₂SbTe₂", "family": "van der Waals bilayers", "design": {"layer": "Pt2SbTe2"}, "joint": "bilayer Pt₂SbTe₂", "method": "Two layers in vacuum, at 0 K, with their atoms and lattice relaxed in r²SCAN+rVV10 (PAW, 500 eV, and 700 eV for the lattice). They are also pressed up to 1.2 Å closer and relaxed again, and the lower minimum is kept. Stiffnesses are those between the layers' centres of mass, with each plane of atoms free to move as a whole, and that for shear is the mean of two directions. The parted layers keep the joint's lattice. Where a crystal has two unlike gaps that alternate, only one is calculated. Band gaps are found on a k-mesh, where any spin–orbit shift is r²SCAN's, and any shift to HSE06 is interpolated from a mesh that may be coarser. Energies and forces have no spin–orbit coupling or dipole correction. No other stacking, magnetic order or charge-density wave is sought.", "check_against_measurements": {"summary": "Against the shear modes of few-layer graphene, hBN and 18 stacks of chalcogenides, measured by Raman scattering or pump and probe, the mean shear stiffness was 38% off in a change between two of them, and it met the check's bar only without Bi₂Te₃ (Zhao et al., 2014), which had been set aside beforehand. It was too low in every case, and by 26 to 62% in the tellurides, among them MnBi₂Te₄ (Bartram et al., 2022), the only magnet or ternary, and one crystal's softer direction was threefold off (Froehlicher et al., 2017). Against breathing modes the normal stiffness was too low in 17 of 20 crystals, and most of its error is from Bi₂Te₃ and MnBi₂Te₄, whose measurements others contradict. The gap was 0.15 Å wider on average than 26 bulk crystals' (Crystallography Open Database), or 0.08 Å without the four whose outermost atoms are pnictogens. The work of separation missed its bar, and at 0.19 J/m² off in a change did no better than predicting none.", "properties": {"shear stiffness": {"bar": "met", "least_change_taken_as_resolved": "40%"}, "normal stiffness": {"bar": "missed, with an error in a change of 76% on all 20 crystals, against a bar of 28%, and 104% for predicting no change", "least_change_taken_as_resolved": "80%"}, "gap between the layers": {"bar": "missed, with an error in a change of 0.33 Å, against a bar of 0.15, and 0.64 for predicting no change", "least_change_taken_as_resolved": "0.35 Å"}}, "failed": {"work of separation": "an error in a change of 0.19 J/m², against a bar of 0.10 and 0.19 for predicting no change"}}, "start": "The layers began as they lie in a library's structure of the crystal, which a learned potential had relaxed. The library doesn't list that structure as measured. Their gap began at 2.66 Å. Once relaxed, they were pressed 1.1 Å closer and relaxed again, which led to the same energy, within 0.002 J/m².", "spins": "The calculation has no spin polarisation.", "k_mesh": [15, 15], "values": {"normal_stiffness_GPa_per_nm": 86.4, "breathing_mode_per_cm": 23.4, "breathing_mode_share_of_rigid_motion": 1.0, "shear_stiffness_GPa_per_nm": 49.3, "shear_modes_per_cm": [17.1, 17.1], "gap_between_outermost_nuclei_angstrom": 2.608, "nearest_atoms": "Te–Te", "nearest_distance_angstrom": 3.51, "work_of_separation_J_per_m2": 0.563, "rigid_pull_angstrom_and_J_per_m2": [[-0.3525, 0.0874], [-0.1725, 0.0169], [0.0075, 0.0], [0.1875, 0.0131], [0.3675, 0.0412], [0.5475, 0.0764], [0.7275, 0.1155], [0.9075, 0.1564], [1.0875, 0.1972]], "one_layer_as_it_lies_in_the_joint": {"method": "r²SCAN+rVV10 without spin–orbit coupling", "band_gap_eV": 0}, "bilayer": {"method": "r²SCAN+rVV10 without spin–orbit coupling", "band_gap_eV": 0}}, "structure_before_relaxing": {"lattice_angstrom": [[4.1179, 0.0, 0.0], [-2.059, 3.5662, 0.0], [0.0, 0.0, 29.16]], "symbols": ["Pt", "Sb", "Pt", "Te", "Te", "Pt", "Te", "Sb", "Pt", "Te"], "positions_angstrom": [[0.0, 0.0, 9.022], [0.0, 2.377, 10.476], [0.0, 0.0, 11.929], [2.059, 1.189, 7.702], [2.059, 1.189, 13.249], [0.0, 0.0, 17.231], [0.0, 2.377, 15.911], [2.059, 1.189, 18.684], [0.0, 0.0, 20.138], [0.0, 2.377, 21.458]], "layer": [0, 0, 0, 0, 0, 1, 1, 1, 1, 1]}, "structure": {"lattice_angstrom": [[4.0756, 0.0, 0.0], [-2.0378, 3.5295, 0.0], [0.0, 0.0, 29.16]], "symbols": ["Pt", "Sb", "Pt", "Te", "Te", "Pt", "Te", "Sb", "Pt", "Te"], "positions_angstrom": [[0.0, 0.0, 9.138], [0.0, 2.353, 10.535], [0.0, 0.0, 11.984], [2.038, 1.177, 7.832], [2.038, 1.177, 13.272], [0.0, 0.0, 17.169], [0.0, 2.353, 15.88], [2.038, 1.177, 18.617], [0.0, 0.0, 20.014], [0.0, 2.353, 21.32]], "layer": [0, 0, 0, 0, 0, 1, 1, 1, 1, 1]}, "run_times": ["r²SCAN+rVV10 relaxation of the lattice in the DFT code, 2 runs (10 atoms): 116 to 174 s each on 16 vCPUs (AMD EPYC, Intel Xeon).", "r²SCAN+rVV10 relaxation (10 atoms): 12 s on 16 vCPUs (AMD EPYC).", "r²SCAN+rVV10 relaxation, 2 runs (5 atoms): 111 to 113 s each on 4 vCPUs (AMD EPYC).", "r²SCAN+rVV10 single points, 6 runs (10 atoms): 90 to 661 s each on 16 vCPUs (AMD EPYC, Intel Xeon).", "r²SCAN+rVV10 band edges, 2 runs (5 to 10 atoms): 11 to 18 s each on 16 vCPUs (Intel Xeon)."]}